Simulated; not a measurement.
{"step": "CH3CH2CH2CH3* → CH3CH2CH2CH2* + H*", "face": "C54-TiSi₂(131)", "about": "Part of a network of reactions for the thermal atomic layer deposition of TiSi2 on itself. The slab was cut from the crystal at rev-vdW-DF2's lattice (a = 4.805, b = 8.267, c = 8.541 Å), and is 7.5 Å thick, with its lowest 50% of atoms held and Si and Ti outermost. In rev-vdW-DF2 its surface energy is 10% above that of the lowest face that was tried, (111), at chemical potentials midway between those of the film's equilibria with its two neighbouring solids. In rev-vdW-DF2's tests of this slab with Cl, CO and an adatom, a finer k-mesh than the energies' moved an energy of adsorption by up to 0.01 eV (0.8%), a wider cell (where the site was the same) by 0.008 eV (0.5%), and more held layers by 0.01 eV (0.7%), where the percentages are of those energies' mean size. By rev-vdW-DF2's static energies this ending would take up more Si even at the film's Si-poor limit, so a lone fragment here binds to a face that would probably be partly covered. The film is taken to be this form of the crystal, though it may grow in another, or be amorphous.", "method": "Plane-wave PAW DFT in our DFT code. rev-vdW-DF2 made the structures and vibrations, from starts that learned potentials proposed, and r²SCAN+rVV10, optB88-vdW and RPBE are single points on those structures. optB88-vdW is close kin to rev-vdW-DF2, so their agreement shows little, and RPBE has no dispersion, so it binds large fragments too weakly. A star marks what is adsorbed. Each fragment is alone in its cell on a clean face, where a film that grows is crowded and rough. Energies are electronic, with no zero-point energy unless they say so. The slab is Ti24Si48, with its lowest 36 atoms held, in a cell of 1.11 nm² by 25 Å, with a dipole correction. Its k-mesh is 2×2 shifted for structures and 3×3 shifted for energies, which are extrapolated from a Gaussian smearing of 0.2 eV. Each energy had a search for lower electronic states. rev-vdW-DF2's also tested for a magnet, and the other methods have spin only where it found one. Wavenumbers are with the slab held still, so by the reduced mass the stretch of a bond to one of its atoms is too low, by up to about half where that atom is much the lighter. Reactants and products are each at their lowest found, and apart, from runs that aren't among those timed here. Free molecules and solids were relaxed in rev-vdW-DF2 too, in cells and meshes of their own, and each method has one cutoff for them and the slab. Atoms count as bonded within 1.22 times the sum of their covalent radii plus 0.1 Å, and hollows of different stacking aren't told apart.", "search": "The learned potential PET-MAD began 18 scans and 40 guesses with the bonds half made, and refined the lowest, which it also tried at 24 other places. Another learned potential climbed from 32 copies of the lowest tops. DFT tried 4 of the lowest paths, and a lower one may exist. Moves between sites and conformers are taken to be faster than the step. One calculator jumped between all these structures, which is the likely cause of any warning on its trajectory's energy.", "known_errors": ["Against 15 barriers of small molecules on Ru, Rh, Ir and NiAl, derived from measurements (three are those of functionals that match molecular beams, one of them RPBE), the mean absolute error was 0.41 eV (46% of the mean size) in rev-vdW-DF2, 0.50 (55%) in r²SCAN+rVV10, 0.35 (39%) in optB88-vdW and 0.16 (18%) in RPBE. On average rev-vdW-DF2 put the 7 from the gas 0.56 eV (77%) too low, the 5 splittings on the surface 0.29 eV (31%) too low and the 3 recombinations 0.28 eV (22%) too high. In rev-vdW-DF2, 29 differences between them of over 0.2 eV (0.87 on average) were 58% off, and 86% had the right sign. So rev-vdW-DF2 missed our pass mark (0.2 eV and 25%, with differences under 50% off and 85% right in sign). RPBE met it. Trends between faces are barely tested. No measured case had a halogen, a precursor or a large ligand, or was on Mo or a silicide.", "A random 162 steps were searched again on PET-MAD alone, about three times as hard and from another seed. In rev-vdW-DF2 its top was over 0.1 eV lower (about 14% of a typical barrier) in 24, and that much higher in 11. Only 10 of the lower ones were converged saddles that lead to the products, and those were at most 0.5 eV lower.", "As a test of the program alone, VASP made r²SCAN+rVV10 single points on the same structures for 1099 steps of smaller fragments without spin. Its barriers differed from our DFT code's by a mean 0.004 eV (0.6% of their mean size), and by at most 0.03."], "outcome": "The top is a saddle that was converged on DFT's forces, with a negative curvature along its mode. DFT relaxations from its two sides gave the structures before and after it. Those could stop at 0.05 eV/Å, so either may be a shelf and no true minimum.", "top_above_the_reactants_eV": {"rev-vdW-DF2": 0.81, "r²SCAN+rVV10": 0.9, "optB88-vdW": 0.86, "RPBE": 1.01, "range": "0.20 eV, 22% of their mean size (0.09 eV without RPBE)"}, "top_above_the_free_molecule_eV": {"rev-vdW-DF2": 0.06, "r²SCAN+rVV10": 0.05, "optB88-vdW": 0.05, "RPBE": 1.16, "range": "1.11 eV, 336% of their mean size (0.01 eV without RPBE)", "signs": "agree"}, "reaction_energy_eV": {"rev-vdW-DF2": 0.2, "r²SCAN+rVV10": 0.22, "optB88-vdW": 0.23, "RPBE": 0.37, "range": "0.17 eV, 67% of their mean size (0.03 eV without RPBE)", "signs": "agree"}, "rates": {"about": "By transition-state theory, at kT/h over the highest in free energy of the top and the two sides, with no tunnelling, diffusion or count of equivalent paths. Where two fragments meet, a constant is per site, and is to be multiplied by both coverages. The adsorbate's atoms vibrate harmonically on a rigid slab, with imaginary modes and those under 50 cm⁻¹ raised to that, which understates the entropy of what is loosely bound.", "°C": [200, 300, 400], "forward": {"rev-vdW-DF2_zero_point_change_to_the_top_eV": -0.19, "rev-vdW-DF2_prefactor_over_the_top_at_300_°C_per_s": "2.3e+12", "log10_rate_constant_per_s": {"rev-vdW-DF2": [5.7, 6.9, 7.7], "r²SCAN+rVV10": [4.8, 6.2, 7.1], "optB88-vdW": [5.2, 6.5, 7.4], "RPBE": [3.6, 5.1, 6.3], "range": [2.1, 1.8, 1.4], "range_without_RPBE": [0.9, 0.7, 0.6]}}, "backward": {"rev-vdW-DF2_zero_point_change_to_the_top_eV": -0.08, "rev-vdW-DF2_prefactor_over_the_top_at_300_°C_per_s": "1.3e+13", "log10_rate_constant_per_s": {"rev-vdW-DF2": [7.3, 8.4, 9.1], "r²SCAN+rVV10": [6.6, 7.8, 8.7], "optB88-vdW": [7.1, 8.2, 9.0], "RPBE": [7.0, 8.1, 8.9], "range": [0.7, 0.6, 0.4], "range_without_RPBE": [0.7, 0.6, 0.4]}}, "from_the_gas": {"about": "Of an ideal gas that is trapped at every collision, and then either leaves or takes this step, on 15 sites a nm².", "collisions_per_site_and_s_at_10_Pa": [11000.0, 9600.0, 8900.0], "log10_chance_per_collision": {"rev-vdW-DF2": [-3.5, -3.5, -3.6], "r²SCAN+rVV10": [-3.4, -3.5, -3.5], "optB88-vdW": [-3.4, -3.5, -3.5], "RPBE": [-15.3, -13.3, -11.8], "range": [11.9, 9.8, 8.3], "range_without_RPBE": [0.1, 0.0, 0.1]}}}, "in_rev-vdW-DF2": {"apart": {"CH3CH2CH2CH3*": "no bond to the slab", "CH3CH2CH2CH2*": "C to 1 Si; C to 1 Ti; H to 1 Ti", "H*": "H to 2 Ti"}, "along_the_path": {"before": {"eV_against_the_top_on_the_structures_mesh": -0.77, "parting_C11–H14_Å": 1.12, "bonded": "C to 1 Ti"}, "top": {"eV_against_the_top_on_the_structures_mesh": 0.0, "parting_C11–H14_Å": 1.79, "bonded": "C to 1 Ti (×2); H to 1 Ti; H to 1 Si and 1 Ti"}, "after": {"eV_against_the_top_on_the_structures_mesh": -0.01, "parting_C11–H14_Å": 2.07, "bonded": "C to 1 Ti (×2); H to 1 Ti; H to 1 Si and 1 Ti"}}, "at_the_top": {"bonds_to_the_slab_Å": {"C8–Ti(s)": [2.5], "H9–Ti(s)": [1.98], "C11–Ti(s)": [2.24], "H14–Si(s)": [1.71], "H14–Ti(s)": [1.81]}, "own_bonds_Å": {"C1–C5": 1.52, "C5–C8": 1.53, "C8–H9": 1.17, "C8–C11": 1.5}, "bader_charge_e": -0.69, "bader_charges_e": {"C1": 0.03, "C5": 0.06, "C8": -0.04, "C11": -0.27}, "work_function_eV": {"clean": 4.38, "with_it": 3.94}, "d_band_centre_of_the_bonded_atoms_when_clean_eV": 0.95, "largest_move_of_a_slab_atom_Å": 0.19, "wavenumbers_cm-1": "228i 51 70 100 123 214 238 269 275 394 440 657 690 716 815 858 967 1007 1023 1060 1088 1143 1223 1258 1270 1317 1329 1393 1398 1414 1421 1429 1533 2198 2807 2919 2934 2957 2977 2992 3023 3059", "structure_Å": "C1 0.00 0.00 3.03; H2 -0.17 -0.23 1.96; H3 -0.98 0.00 3.53; H4 0.61 -0.82 3.44; C5 0.70 1.35 3.14; H6 0.83 1.63 4.20; H7 0.06 2.13 2.68; C8 2.07 1.39 2.46; H9 1.92 0.81 1.45; H10 2.79 0.70 2.94; C11 2.66 2.75 2.27; H12 2.08 3.56 2.74; H13 3.73 2.85 2.50; H14 2.51 3.83 0.85; Ti(s) 2.46 2.17 0.11; Si(s) 1.86 4.58 -0.55"}}, "notes": ["In RPBE the reactant lies above the free molecule at this structure, so that method's rates here mean little.", "No barrier was sought between the gas and its adsorbed state."], "run_times": ["a search for a fragment's poses with the learned potential PET-MAD (86 atoms): 555 s on 16 vCPUs (AMD EPYC).", "a search for a step's saddles with the learned potential PET-MAD (86 atoms): 611 s on 16 vCPUs (Intel Xeon).", "rev-vdW-DF2 search for a saddle and its ends in our DFT code, with the learned potential PET-MAD choosing the steps, 2 runs (86 atoms): 247 to 880 s each on 16 vCPUs (Intel Xeon).", "rev-vdW-DF2 relaxation of a slab in our DFT code (72 atoms): 31 s on 16 vCPUs (AMD EPYC).", "rev-vdW-DF2 single point on a slab in our DFT code, with a search for lower electronic states, 3 runs (72 to 86 atoms): 14 to 466 s each on 16 vCPUs (AMD EPYC, Intel Xeon).", "r²SCAN+rVV10 single point on a slab in our DFT code, with a search for lower electronic states, 2 runs (72 to 86 atoms): 104 to 137 s each on 16 vCPUs (AMD EPYC).", "optB88-vdW single point on a slab in our DFT code, with a search for lower electronic states, 2 runs (72 to 86 atoms): 31 to 38 s each on 16 vCPUs (AMD EPYC).", "RPBE single point on a slab in our DFT code, with a search for lower electronic states, 2 runs (72 to 86 atoms): 31 to 40 s each on 16 vCPUs (AMD EPYC, Intel Xeon).", "searches for saddles and their ends with a learned potential, and not DFT (86 atoms): 22 s on one shared H100.", "rev-vdW-DF2 force constants of an adsorbate by finite differences in our DFT code, 3 runs (86 atoms): 267 to 1,003 s each on 16 vCPUs (AMD EPYC, Intel Xeon)."]}